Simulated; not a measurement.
{"formula": "KTl2VSe4", "space_group": "I-42m", "property": "band gap", "method": {"name": "HSE06, without phonons or spin–orbit coupling, but for the values that name the coupling", "program": "dft", "known_error": "We have no test on such crystals, and in our tests on other compounds of early transition metals HSE06 was usually wider than the measured gap, mostly an edge of absorption, by 0.4 to 1.0 eV."}, "notes": ["The change that spin–orbit coupling makes to the gap is from HSE06 made self-consistent with it.", "Coordinates of k are in the reciprocal axes of the conventional cell."], "values": {"band_gap_eV": 2.17, "gap_type": "direct", "valence_top_at": "zone-boundary point k = (0.5, 0.5, 0)", "conduction_bottom_at": "zone-boundary point k = (0.5, 0.5, 0)", "least_direct_gap_eV": 2.17, "band_gap_with_spin_orbit_eV": 2.13, "least_direct_gap_with_spin_orbit_eV": 2.13}, "structure": {"cell": {"a": 7.705, "c": 7.847}, "sites": [["K", "2a", 0, 0, 0], ["Tl", "4c", 0, 0.5, 0], ["V", "2b", 0, 0, 0.5], ["Se", "8i", 0.1749, 0.1749, 0.3395]], "relaxed_in": "r²SCAN+rVV10", "starting_structure": "a calculated one from the Open Quantum Materials Database"}, "ground_state": {"method": "r²SCAN+rVV10", "program": "dft", "energy_above_hull_meV_per_atom": 4, "band_gap_eV": 1.64, "band_gap_with_spin_orbit_eV": 1.61, "magnetic_order": "none"}, "run_times": {"this_property": ["HSE06 single point with band energies, 2 runs (8 atoms): 10 s (3×3×3 k-mesh, bands at 1 k-point) and 24 s (45 k-points, bands at 5 k-points) on 16 vCPUs (Intel Xeon).", "HSE06+SOC single point with band energies (8 atoms, 3×3×3 k-mesh, bands at 1 k-point): 2.0 min on 16 vCPUs (Intel Xeon).", "Together these used 41 vCPU-minutes."]}}